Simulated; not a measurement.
{"formula": "Mg14ZrV", "space_group": "Amm2", "property": "altermagnetism and spin splitting", "method": {"name": "r²SCAN", "program": "dft", "known_error": "Its classing of a given order agreed with a second analysis for all 137 antiferromagnets in our tests, so it is as sure as the calculated order and structure."}, "notes": ["The remaining notes are on the crystal's structure and ground state.", "r²SCAN can give a metal moments that are too large, or that the real one lacks, and can choose the wrong order."], "caution": "The crystal's structure or ground state is in some doubt; see the notes after the results.", "structure": {"cell": {"a": 10.166, "b": 6.226, "c": 11.131}, "sites": [["Mg", "2a", 0, 0, 0], ["Mg", "2a", 0, 0, 0.4992], ["Mg", "4c", 0.2487, 0, 0.6611], ["Mg", "4c", 0.2621, 0, 0.1574], ["Mg", "4d", 0, 0.248, 0.2493], ["Mg", "4e", 0.5, 0.2446, 0.7547], ["Mg", "8f", 0.2547, 0.2497, 0.9147], ["Zr", "2b", 0.5, 0, 0.5051], ["V", "2b", 0.5, 0, 0.9993]], "relaxed_in": "r²SCAN", "starting_structure": "a calculated one from the Alexandria database"}, "values": {"is_altermagnet": false, "largest_spin_moment_within_a_sphere_μB": 2.94}, "ground_state": {"method": "r²SCAN", "program": "dft", "energy_above_hull_meV_per_atom": 59, "magnetic_order": "antiferromagnetic"}, "notes_on_the_results": {"notes": ["In the calculated order, spins are parallel out to 6.23 Å, and opposed in all of the V–V pairs at 6.38 Å. The real crystal's pattern can be another.", "It isn't an altermagnet, since a translation takes one spin's atoms to the other's, which makes the two spins' bands the same at every k-point. None of the orders that were searched is one.", "The remaining notes are on the crystal's structure and ground state.", "Learned potentials relaxed some other structures of this formula and put them higher, and DFT didn't calculate them, so one may still be lower."]}}